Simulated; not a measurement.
{"formula": "Ag(AsF6)2", "space_group": "P-1", "property": "refractive index and optical absorption", "method": {"name": "r²SCAN+rVV10 by independent particles, moved to HSE06's gap, without excitons, local fields, phonons or spin–orbit coupling", "program": "dft", "known_error": "We have no test on magnets, and in our tests on 54 other crystals with direct gaps over 1.2 eV, it missed the refractive index measured below the gap by 3% on average."}, "notes": ["The onsets share the error of HSE06's gap. We have no test on such magnets, and in our tests on 44 magnetic insulators of 3d metals HSE06 missed the measured gap by 0.7 eV on average.", "Coordinates of k are in the reciprocal axes of the conventional cell.", "The remaining notes are on the crystal's structure and ground state.", "Without a U, the gap in r²SCAN+rVV10 of a compound with moments on an open d shell can be several times too narrow.", "r²SCAN+rVV10 can choose the wrong magnetic order, or give one to a crystal that really has none."], "caution": "Some of these results are doubtful; see the notes after them.", "structure": {"cell": {"a": 4.98, "b": 5.142, "c": 8.286, "alpha": 75.84, "beta": 88.8, "gamma": 67.5}, "sites": [["Ag", "1a", 0, 0, 0], ["As", "2i", 0.2451, 0.5225, 0.7332], ["F", "2i", 0.1174, 0.271, 0.2671], ["F", "2i", 0.1862, 0.2899, 0.6383], ["F", "2i", 0.2154, 0.2889, 0.9359], ["F", "2i", 0.2946, 0.7476, 0.5606], ["F", "2i", 0.3119, 0.7319, 0.8654], ["F", "2i", 0.3842, 0.688, 0.2285]], "relaxed_in": "r²SCAN+rVV10", "starting_structure": "a guess, made by putting other elements into another crystal's structure, and relaxing or resizing it with learned potentials"}, "values": {"refractive_index_at_long_wavelengths": 1.54, "electronic_permittivity": 2.36, "refractive_index_at_589_nm": 1.56, "refractive_index_at_589_nm_by_polarisation": {"at 41° from c": 1.48, "at 21° from b": 1.59, "at 49° from c": 1.61}, "birefringence_at_long_wavelengths": 0.104, "birefringence_at_589_nm": 0.128, "abbe_number": 26, "onset_of_direct_absorption_at_1_per_μm_eV": 3.76, "onset_above_band_gap_eV": 0.77, "onset_of_direct_absorption_at_10_per_μm_eV": 3.93, "direct_absorption_at_589_nm_per_μm": 0, "efficiency_of_an_ideal_solar_cell_0.5_μm_thick_by_direct_absorption_percent": 1.2}, "ground_state": {"method": "r²SCAN+rVV10", "program": "dft", "energy_above_hull_meV_per_atom": 0, "magnetic_order": "ferromagnetic", "kind_of_order_is_decided_in_this_method": false}, "notes_on_the_results": {"notes": ["Every transition is moved up by 1.86 eV, which makes the least direct gap 3.00 eV, as in HSE06. That is also its band gap, to within 0.02 eV.", "The transition across r²SCAN+rVV10's least direct gap, at the zone-boundary point k = (0.5, 0.5, 0), is forbidden or nearly so: its Kane energy 2|p|²/m is under 0.01 eV. No transition at that point up to 3.0 eV higher has a mean Kane energy of 1 eV.", "Direct absorption that is under 1 per μm, but can still matter in a thick piece, begins at the least direct gap of 3.00 eV.", "Some polarisation reaches 1 per μm at 3.03 eV, but from 3.22 to 3.73 eV none does, and only at 3.95 eV do they all. The first polarisation lies at 59° from b and the last at 40° from c, 37° apart. In between, the strongest absorption falls back to 0.00 per μm, at 3.42 eV.", "Up to 10 eV, the mean ε₂, smoothed, has 5 peaks, of which the lowest in energy and the most prominent are 0.84 at 4.0 eV, 1.3 at 5.0 eV, 0.58 at 5.9 eV and 1.0 at 8.5 eV.", "Sunlight (AM1.5G) offers 1.9 mA/cm² above the band gap of 2.99 eV, of which a film 500 nm thick on a mirror, with no reflection at its front, absorbs 0.5. With only the radiative loss of a perfect absorber with that gap, a film's efficiency would be 1.2%. That is as uncertain as the absorption near the edge.", "The shift exceeds the gap that it corrects, so the strength of the absorption near the edge is uncertain. Where that absorption is strong, the index is uncertain too, even at long wavelengths. In a magnet one shift for all transitions is crude, and those within an ion's own shell, which colour many such crystals, are missing. Local fields would lower the index and the absorption most for light polarised perpendicular to its layers. In our tests on four layered semiconductors, that index less the one within the layers was 0.2 to 0.6 too high, so a large birefringence may be half the real one, and a small one many times too small or of the wrong sign.", "A weaker band lies below the main absorption, and the onset at 1 per μm may be either's.", "The remaining notes are on the crystal's structure and ground state.", "The magnetic order is undecided, since the lowest states are too close to rank with confidence."]}, "run_times": {"this_property": ["HSE06 single point with band energies (15 atoms, 40 k-points, bands at 4 k-points, spin-polarised): 48 s on 16 vCPUs (AMD EPYC).", "r²SCAN+rVV10 single point with independent-particle optics, 2 runs (15 atoms, 216 k-points, spin-polarised): 59 s (1 k-point for the optics, 20 empty bands) and 7.0 min (43 empty bands) on 16 vCPUs (AMD EPYC).", "Together these used 2.3 vCPU-hours."]}}